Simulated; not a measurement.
{"formula": "FeUO4", "space_group": "Pca2_1", "property": "electric field gradients and quadrupole couplings", "method": {"name": "r²SCAN+U (U = 2.5 eV on Fe and 1 eV on uranium)", "program": "dft", "known_error": "In our tests on 74 crystals, none a known magnet or with a U, 83 quadrupole couplings lay typically 10% from the measured ones, but small ones can be far off, and in four salts with nearly degenerate d orbitals Fe's Mössbauer splittings were mostly 1.6 to 3 times too large."}, "notes": ["The gradients are for atoms at rest. Vzz is the tensor's principal value of largest size. A coupling is the size of eQVzz/h, for the isotope's tabulated quadrupole moment Q (Stone, IAEA, INDC(NDS)-0833, 2021). A site's number counts its element's sites in the structure's order.", "Spin–orbit coupling is left out, which can move the gradients at and beside U. In our tests it moved some heavy elements' by next to nothing, and Bi's in Bi₂Se₃ by over half.", "The gradients are those of the magnetic state, whose order, uneven filling of the orbitals or slight distortion can give a site a gradient or an asymmetry that the structure's symmetry forbids. Where it makes a site's atoms differ, the largest is given. An NQR line leaves out the hyperfine field of that order, which would split it.", "The remaining notes are on the crystal's structure and ground state.", "A real form can lie above another if it is made at high pressure or temperature. DFT can also misrank two forms, as r²SCAN puts rutile above anatase, and hcp Co above bcc.", "In our tests on oxides, the gap in r²SCAN with a U missed measured ones by 0.5 eV on average, and was about as often too wide as too narrow.", "With spin–orbit coupling a gap in r²SCAN+U is usually too narrow, so it needn't be nearer the real one than the gap without.", "r²SCAN+U can choose the wrong magnetic order, or give one to a crystal that really has none.", "With a U, an order of the d orbitals can distort a crystal far more than it really does."], "caution": "Some of these results are doubtful; see the notes after them.", "structure": {"cell": {"a": 11.923, "b": 4.888, "c": 5.258}, "sites": [["Fe", "4a", 0.1922, 0.2486, 0], ["U", "4a", 0.0759, 0.75, 0.4927], ["O", "4a", 0.0509, 0.4681, 0.8379], ["O", "4a", 0.0578, 0.0291, 0.1477], ["O", "4a", 0.1843, 0.9921, 0.6598], ["O", "4a", 0.1902, 0.4926, 0.3416]], "relaxed_in": "r²SCAN+U (U = 2.5 eV on Fe and 1 eV on uranium)", "starting_structure": "a measured one from the Crystallography Open Database"}, "values": {"sites": {"Fe": {"Vzz_1e21_V_per_m2": 15.6, "asymmetry": 0.22}, "U": {"Vzz_1e21_V_per_m2": null}, "O1": {"Vzz_1e21_V_per_m2": -2.64, "asymmetry": 0.92, "Vzz_axis": "at 85° to its shortest bond (to U)", "isotope": "17O", "quadrupole_coupling_size_MHz": 1.63, "highest_NQR_line_MHz": 0.438}, "O2": {"Vzz_1e21_V_per_m2": -2.57, "asymmetry": 0.73, "Vzz_axis": "at 78° to its shortest bond (to Fe)", "isotope": "17O", "quadrupole_coupling_size_MHz": 1.59, "highest_NQR_line_MHz": 0.44}, "O3": {"Vzz_1e21_V_per_m2": 3.72, "asymmetry": 0.86, "Vzz_axis": "towards a neighbouring U", "isotope": "17O", "quadrupole_coupling_size_MHz": 2.3, "highest_NQR_line_MHz": 0.623}, "O4": {"Vzz_1e21_V_per_m2": -3.65, "asymmetry": 0.85, "Vzz_axis": "at 82° to its shortest bond (to U)", "isotope": "17O", "quadrupole_coupling_size_MHz": 2.26, "highest_NQR_line_MHz": 0.613}}}, "ground_state": {"method": "r²SCAN+U", "program": "dft", "energy_above_hull_meV_per_atom": 114, "magnetic_order": "antiferromagnetic"}, "notes_on_the_results": {"notes": ["In 10²¹ V/m², Vzz comes out as −16.0 (asymmetry 0.96) at U. That isn't given as a value, since the f shell may be partly filled, and this calculation can't be relied on for which of its orbitals are filled.", "By Löwdin's projections, O1's p orbital along the axis of Vzz holds 1.64 electrons, and the two across it 1.57 each on average; O3's p orbital along the axis of Vzz holds 1.53 electrons, and the two across it 1.64 each on average; O4's p orbital along the axis of Vzz holds 1.68 electrons, and the two across it 1.60 each on average. These counts move charge from anions to cations, so they compare only between sites with like neighbours, and to about 0.03 electron. In our tests an imbalance of under 0.2 electron followed the gradient poorly.", "Where the asymmetry is near 1, Vzz's sign and axis say little.", "The remaining notes are on the crystal's structure and ground state.", "The crystal's relaxation began in space group Pbcn with 24 atoms in the primitive cell, and didn't keep that symmetry.", "Another structure of this formula, a measured one (COD 1008066) in space group Pbcn, lies 111 meV per atom below the crystal.", "The electrons with a U may settle in several states, and this is the lowest that a search found in this cell.", "The ground state's band edges weren't searched for again with spin–orbit coupling, so its gap with that may be too wide."]}, "run_times": {"this_property": ["r²SCAN+U single point with electric field gradients (48 atoms, 72 k-points, spin-polarised): 2.9 min on 16 vCPUs (AMD EPYC).", "r²SCAN+U single point (48 atoms, 72 k-points, spin-polarised): 3.4 min on 16 vCPUs (AMD EPYC).", "Together these used 1.7 vCPU-hours."]}}